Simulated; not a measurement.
{"formula": "CaPtZn", "space_group": "P-62m", "property": "plasma frequency and Fermi velocity", "method": {"name": "r²SCAN", "program": "The DFT code and BoltzTraP2 26.3.1", "known_error": "In our tests on 28 metals, its plasma frequencies missed the measured ones by 13% in the median and were mostly too high, most of all in the magnets Fe and FeSn, at 1.7 and 2.6 times the measured."}, "notes": ["BoltzTraP2 interpolated the bands from 252 irreducible k-points. The sums over the Fermi surface are at 300 K, without spin–orbit coupling. The plasma frequency is Drude's, unscreened. All electrons are taken to have one mean free path λ, which isn't calculated. Correlations that make electrons heavier are left out."], "caution": "The crystal's structure or ground state is in some doubt; see the notes after the results.", "structure": {"cell": {"a": 7.038, "c": 4.105}, "sites": [["Ca", "3f", 0.4144, 0, 0], ["Pt", "1a", 0, 0, 0], ["Pt", "2d", "1/3", "2/3", 0.5], ["Zn", "3g", 0.759, 0, 0.5]], "relaxed_in": "r²SCAN", "starting_structure": "a calculated one from the Open Quantum Materials Database"}, "values": {"plasma_frequency_eV": 4.44, "rms_fermi_velocity_1e5_m_per_s": 7.41, "resistivity_times_mean_free_path_1e-16_ohm_m2": 19.2, "lowest_plasma_frequency_eV": 4.33, "highest_plasma_frequency_eV": 4.5, "resistivity_times_mean_free_path_along_best_axis_1e-16_ohm_m2": 18.7, "resistivity_times_mean_free_path_along_worst_axis_1e-16_ohm_m2": 19.4}, "ground_state": {"method": "r²SCAN", "program": "dft", "energy_above_hull_meV_per_atom": 40, "magnetic_order": "none"}, "notes_on_the_results": {"notes": ["The plasma frequency is 4.50 eV in the ab plane and 4.33 along c, with a root mean square of 4.44. On their own k-mesh, these sums have 0.27 states per eV and atom at the Fermi level.", "The resistivity times λ is 19.4 × 10⁻¹⁶ Ω m² in the ab plane and 18.7 along c, with a harmonic mean of 19.2.", "The remaining notes are on the crystal's structure and ground state.", "The crystal lies 40 meV per atom above another structure of this formula, one built by analogy with a form of CaPdZn, in space group Pnma."]}, "run_times": {"this_property": ["r²SCAN single point with band energies (9 atoms, 360 k-points, bands at 48 k-points): 20 s on 4 vCPUs (AMD EPYC).", "r²SCAN single point with band energies, 4 runs (9 atoms, 360 k-points): from 10 s (bands at 252 k-points) to 20 s (bands at 320 k-points) on 16 vCPUs, summing to 58 s.", "BoltzTraP2, band interpolation and Boltzmann transport, 3 runs (9 atoms): from 8 s (4 bands, 48 irreducible k-points) to 9 s (5 bands, 252 irreducible k-points) on 4 vCPUs (Intel Xeon), summing to 26 s.", "Together these used 19 vCPU-minutes."]}}